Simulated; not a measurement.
{"formula": "C3H7N4Cl", "space_group": "C2/c", "property": "electric field gradients and quadrupole couplings", "method": {"name": "r²SCAN+rVV10", "program": "dft", "known_error": "In our tests on 74 crystals, 83 quadrupole couplings of various elements lay typically 10% from the measured ones, and within 25% four times in five, though small ones can be far off."}, "notes": ["The gradients are for atoms at rest. Vzz is the tensor's principal value of largest size. A coupling is the size of eQVzz/h, for the isotope's tabulated quadrupole moment Q (Stone, IAEA, INDC(NDS)-0833, 2021). A site's number counts its element's sites in the structure's order.", "Our tests had no ²H, and no ¹⁴N in a molecule. Where water or a CH₃, NH₃ or NH₄ group turns, a measured coupling is an average, and can be far smaller.", "The remaining notes are on the crystal's structure and ground state.", "In a crystal of molecules, the gap in r²SCAN+rVV10 was typically 35 to 45% narrower than by G₀W₀ in our tests."], "caution": "Some of these results are doubtful; see the notes after them.", "values": {"sites": {"C1": {"Vzz_1e21_V_per_m2": -1.95, "asymmetry": 0.58}, "C2": {"Vzz_1e21_V_per_m2": -2.85, "asymmetry": 0.36}, "H1": {"Vzz_1e21_V_per_m2": 2.83, "asymmetry": 0.12, "isotope": "2H", "quadrupole_coupling_size_MHz": 0.195, "highest_NQR_line_MHz": 0.152}, "H2": {"Vzz_1e21_V_per_m2": 3.16, "asymmetry": 0.18, "isotope": "2H", "quadrupole_coupling_size_MHz": 0.218, "highest_NQR_line_MHz": 0.174}, "H3": {"Vzz_1e21_V_per_m2": 3.01, "asymmetry": 0.19, "isotope": "2H", "quadrupole_coupling_size_MHz": 0.208, "highest_NQR_line_MHz": 0.166}, "H4": {"Vzz_1e21_V_per_m2": 2.68, "asymmetry": 0.08, "isotope": "2H", "quadrupole_coupling_size_MHz": 0.185, "highest_NQR_line_MHz": 0.143}, "N1": {"Vzz_1e21_V_per_m2": -12.0, "asymmetry": 0.99, "isotope": "14N", "quadrupole_coupling_size_MHz": 5.92, "highest_NQR_line_MHz": 5.9}, "N2": {"Vzz_1e21_V_per_m2": -5.97, "asymmetry": 0.69, "isotope": "14N", "quadrupole_coupling_size_MHz": 2.95, "highest_NQR_line_MHz": 2.72}, "Cl": {"Vzz_1e21_V_per_m2": -1.69, "asymmetry": 0.69, "Vzz_axis": "at 88° to the line to its nearest atom, an H", "isotope": "35Cl", "quadrupole_coupling_size_MHz": 3.34, "highest_NQR_line_MHz": 1.8}}}, "structure": {"cell": {"a": 4.573, "b": 16.177, "c": 7.646, "beta": 97.59}, "sites": [["C", "4e", 0, 0.1474, 0.25], ["C", "8f", 0.12, 0.0168, 0.3132], ["H", "4e", 0, 0.2139, 0.25], ["H", "8f", -0.007, 0.3242, 0.5695], ["H", "8f", 0.1759, 0.3587, 0.4138], ["H", "8f", 0.2472, 0.0327, 0.8808], ["N", "8f", 0.0801, 0.3768, 0.5221], ["N", "8f", 0.1875, 0.0982, 0.3505], ["Cl", "4e", 0, 0.7993, 0.25]], "relaxed_in": "r²SCAN+rVV10", "starting_structure": "a measured one from the Crystallography Open Database"}, "ground_state": {"method": "r²SCAN+rVV10", "program": "dft", "energy_above_hull_meV_per_atom": 298, "magnetic_order": "none"}, "notes_on_the_results": {"notes": ["By Löwdin's projections, Cl's p orbital along the axis of Vzz holds 1.94 electrons, and the two across it 1.88 each on average. These counts move charge from anions to cations, so they compare only between sites with like neighbours, and to about 0.03 electron. In our tests an imbalance of under 0.2 electron followed the gradient poorly.", "Where the asymmetry is near 1, Vzz's sign and axis say little."]}, "run_times": {"this_property": ["r²SCAN+rVV10 single point with electric field gradients (30 atoms, 135 k-points): 9 s on 16 vCPUs (AMD EPYC).", "r²SCAN+rVV10 single point (30 atoms, 135 k-points): 11 s on 16 vCPUs (AMD EPYC).", "Together these used 5.3 vCPU-minutes."]}}